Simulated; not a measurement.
{"formula": "Nb5Rh4Pd", "space_group": "P4/mmm", "property": "electric field gradients and quadrupole couplings", "method": {"name": "r²SCAN", "program": "our DFT code", "known_error": "In our tests on 74 crystals, 83 quadrupole couplings of various elements lay typically 10% from the measured ones, and within 25% four times in five, though small ones can be far off."}, "notes": ["The gradients are for atoms at rest. Vzz is the tensor's principal value of largest size. A coupling is the size of eQVzz/h, for the isotope's tabulated quadrupole moment Q (Stone, IAEA, INDC(NDS)-0833, 2021). A site's number counts its element's sites in the structure's order.", "The gradient at Pd is what is left of large parts that cancel. In our repeats of gradients over 0.3 × 10²¹ V/m² that passed our other checks, our DFT code's and VASP's sizes differed by over a quarter at 3 of 36 sites of Pd and 12 of 55 of Pt."], "caution": "Some of these results are doubtful; see the notes after them.", "structure": {"cell": {"a": 2.836, "c": 19.549}, "sites": [["Nb", "1a", 0, 0, 0], ["Nb", "2g", 0, 0, 0.1978], ["Nb", "2g", 0, 0, 0.3949], ["Rh", "2h", 0.5, 0.5, 0.0985], ["Rh", "2h", 0.5, 0.5, 0.2972], ["Pd", "1d", 0.5, 0.5, 0.5]], "relaxed_in": "r²SCAN", "starting_structure": "a calculated one from the Alexandria database"}, "values": {"sites": {"Nb1": {"Vzz_1e21_V_per_m2": -1.28, "asymmetry": 0.0, "Vzz_axis": "along c", "isotope": "93Nb", "quadrupole_coupling_size_MHz": 9.9, "highest_NQR_line_MHz": 1.65}, "Nb2": {"Vzz_1e21_V_per_m2": -2.1, "asymmetry": 0.0, "Vzz_axis": "along c", "isotope": "93Nb", "quadrupole_coupling_size_MHz": 16.3, "highest_NQR_line_MHz": 2.71}, "Nb3": {"Vzz_1e21_V_per_m2": -0.6, "asymmetry": 0.0, "Vzz_axis": "along c", "isotope": "93Nb", "quadrupole_coupling_size_MHz": 4.63, "highest_NQR_line_MHz": 0.771}, "Rh1": {"Vzz_1e21_V_per_m2": 4.01, "asymmetry": 0.0}, "Rh2": {"Vzz_1e21_V_per_m2": 2.81, "asymmetry": 0.0}, "Pd": {"Vzz_1e21_V_per_m2": -1.59, "asymmetry": 0.0, "isotope": "105Pd", "quadrupole_coupling_size_MHz": 25.3, "highest_NQR_line_MHz": 7.6}}}, "ground_state": {"method": "r²SCAN", "program": "our DFT code", "energy_above_hull_meV_per_atom": 13, "magnetic_order": "none"}, "notes_on_the_results": {"notes": ["At Nb3, a coarser mesh of k-points changes the gradient by 16%.", "By Löwdin's projections, Nb1's d orbitals hold 4.24 electrons, and dxy + dx²−y² − (dxz + dyz)/2 − dz² is +0.17, with z along the axis of Vzz; Nb2's d orbitals hold 4.24 electrons, and dxy + dx²−y² − (dxz + dyz)/2 − dz² is +0.16, with z along the axis of Vzz; Nb3's d orbitals hold 4.26 electrons, and dxy + dx²−y² − (dxz + dyz)/2 − dz² is +0.23, with z along the axis of Vzz. These counts move charge from anions to cations, so they compare only between sites with like neighbours, and to about 0.03 electron. A positive imbalance makes Vzz more positive, but uneven p orbitals, which aren't counted, often outweigh it.", "At Rh1, Rh2 and Pd, a coarser mesh of k-points may change the gradient by up to a quarter, or by 0.04 × 10²¹ V/m² where it is small."]}, "run_times": {"this_property": ["Our DFT code, r²SCAN single point with electric field gradients (10 atoms, 2,400 k-points): 18 s on 16 vCPUs (AMD EPYC).", "Our DFT code, r²SCAN single point with electric field gradients (10 atoms, 1,156 k-points): 38 s on 4 vCPUs (AMD EPYC).", "Our DFT code, r²SCAN single point (10 atoms, 576 k-points): 37 s on 4 vCPUs (AMD EPYC).", "Together these used 9.8 vCPU-minutes."]}}